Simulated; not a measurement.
{"formula": "CH8CuN2O5P2", "space_group": "C2/c", "property": "electric field gradients and quadrupole couplings", "method": {"name": "r²SCAN+rVV10", "program": "dft", "known_error": "In our tests on 74 crystals, none a known magnet or with a U, 83 quadrupole couplings lay typically 10% from the measured ones, but small ones can be far off, and in four salts with nearly degenerate d orbitals Fe's Mössbauer splittings were mostly 1.6 to 3 times too large."}, "notes": ["The gradients are for atoms at rest. Vzz is the tensor's principal value of largest size. A coupling is the size of eQVzz/h, for the isotope's tabulated quadrupole moment Q (Stone, IAEA, INDC(NDS)-0833, 2021). A site's number counts its element's sites in the structure's order.", "The gradients are those of the magnetic state, whose order, uneven filling of the orbitals or slight distortion can give a site a gradient or an asymmetry that the structure's symmetry forbids. Where it makes a site's atoms differ, the largest is given. An NQR line leaves out the hyperfine field of that order, which would split it.", "Our tests had no ²H, and no ¹⁴N in a molecule. Where water or a CH₃, NH₃ or NH₄ group turns, a measured coupling is an average, and can be far smaller.", "The remaining notes are on the crystal's structure and ground state.", "r²SCAN binds monovalent Cu in oxides too weakly against divalent Cu and the metal, by about 0.1 eV for each Cu atom in our test against measurement. So it makes Cu₂O unstable against CuO and Cu, though the real one is stable.", "Without a U, the gap in r²SCAN+rVV10 of a compound with moments on an open d shell can be several times too narrow.", "r²SCAN+rVV10 can choose the wrong magnetic order, or give one to a crystal that really has none."], "caution": "Some of these results are doubtful; see the notes after them.", "values": {"sites": {"N": {"Vzz_1e21_V_per_m2": -7.71, "asymmetry": 0.3, "isotope": "14N", "quadrupole_coupling_size_MHz": 3.81, "highest_NQR_line_MHz": 3.15}, "H1": {"Vzz_1e21_V_per_m2": 3.22, "asymmetry": 0.18, "isotope": "2H", "quadrupole_coupling_size_MHz": 0.223, "highest_NQR_line_MHz": 0.177}, "H2": {"Vzz_1e21_V_per_m2": 3.37, "asymmetry": 0.18, "isotope": "2H", "quadrupole_coupling_size_MHz": 0.233, "highest_NQR_line_MHz": 0.185}, "H3": {"Vzz_1e21_V_per_m2": 1.68, "asymmetry": 0.02, "isotope": "2H", "quadrupole_coupling_size_MHz": 0.116, "highest_NQR_line_MHz": 0.088}, "H4": {"Vzz_1e21_V_per_m2": 1.65, "asymmetry": 0.02, "isotope": "2H", "quadrupole_coupling_size_MHz": 0.114, "highest_NQR_line_MHz": 0.086}, "Cu": {"Vzz_1e21_V_per_m2": -18.4, "asymmetry": 0.09, "Vzz_axis": "at 88° to its shortest bond (to O)", "isotope": "63Cu", "quadrupole_coupling_size_MHz": 97.8, "highest_NQR_line_MHz": 49.0}, "C": {"Vzz_1e21_V_per_m2": 2.97, "asymmetry": 0.02}, "P": {"Vzz_1e21_V_per_m2": -1.88, "asymmetry": 0.56}, "O1": {"Vzz_1e21_V_per_m2": -12.3, "asymmetry": 0.96, "isotope": "17O", "quadrupole_coupling_size_MHz": 7.63, "highest_NQR_line_MHz": 2.03}, "O2": {"Vzz_1e21_V_per_m2": 8.39, "asymmetry": 0.52, "isotope": "17O", "quadrupole_coupling_size_MHz": 5.2, "highest_NQR_line_MHz": 1.49}, "O3": {"Vzz_1e21_V_per_m2": 8.42, "asymmetry": 0.5, "isotope": "17O", "quadrupole_coupling_size_MHz": 5.21, "highest_NQR_line_MHz": 1.5}}}, "structure": {"cell": {"a": 11.878, "b": 7.375, "c": 8.174, "beta": 99.43}, "sites": [["N", "8f", 0.074, 0.4275, 0.3619], ["H", "8f", 0.0652, 0.4368, 0.8785], ["H", "8f", 0.1142, 0.3526, 0.4581], ["H", "8f", 0.2235, 0.0483, 0.3421], ["H", "8f", 0.2263, 0.2589, 0.1704], ["Cu", "4a", 0, 0, 0], ["C", "4e", 0, 0.3344, 0.25], ["P", "8f", 0.1795, 0.1245, 0.7963], ["O", "4e", 0, 0.1635, 0.25], ["O", "8f", 0.0973, 0.1784, 0.913], ["O", "8f", 0.1361, 0.1337, 0.6109]], "relaxed_in": "r²SCAN+rVV10", "starting_structure": "a measured one from the Crystallography Open Database"}, "ground_state": {"method": "r²SCAN+rVV10", "program": "dft", "energy_above_hull_meV_per_atom": 246, "magnetic_order": "ferromagnetic", "kind_of_order_is_decided_in_this_method": false}, "notes_on_the_results": {"notes": ["Among the atoms of Cu, Vzz lies along 2 different directions.", "By Löwdin's projections, Cu's d orbitals hold 9.24 electrons, and dxy + dx²−y² − (dxz + dyz)/2 − dz² is −0.68, with z along the axis of Vzz. These counts move charge from anions to cations, so they compare only between sites with like neighbours, and to about 0.03 electron. A positive imbalance makes Vzz more positive, but uneven p orbitals, which aren't counted, often outweigh it.", "Where the asymmetry is near 1, Vzz's sign and axis say little.", "The remaining notes are on the crystal's structure and ground state.", "Its volume ends 5% smaller than in the measured structure from which it began. The calculation leaves out thermal and zero-point expansion.", "The magnetic order is undecided, since the lowest states are too close to rank with confidence.", "The gap depends on the order: in r²SCAN+rVV10 and on the same k-points, another state, with opposed spins and no net moment, has a gap that is 0.21 eV wider."]}, "run_times": {"this_property": ["r²SCAN+rVV10 single point with electric field gradients (38 atoms, 128 k-points, spin-polarised): 46 s on 16 vCPUs (AMD EPYC).", "r²SCAN+rVV10 single point (38 atoms, 128 k-points, spin-polarised): 69 s on 16 vCPUs (AMD EPYC).", "Together these used 31 vCPU-minutes."]}}